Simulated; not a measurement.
{"formula": "Bi2Cr3O8", "space_group": "P6_3mc", "property": "vacancy", "of": {"defect": "Cr vacancy", "charge": 0}, "method": {"name": "r²SCAN+U (U = 1 eV on Cr) supercell, relaxed in a fixed cell", "program": "dft", "known_error": ""}, "notes": ["It is in a ferromagnetic supercell of 78 atoms that repeats every 10.3 Å.", "No start put an electron or a hole on a chosen atom, so a lower state in which one is trapped may have been missed.", "With a U, the energy of elemental Cr has a shift that is fitted to measured formation enthalpies.", "In the compound the chemical potential of Cr is at most its element's, and wherever it is lower, the vacancy costs less by as much.", "The values leave out spin–orbit coupling.", "The remaining notes are on the crystal's structure and ground state.", "r²SCAN+U can choose the wrong magnetic order, or give one to a crystal that really has none."], "caution": "The crystal's structure or ground state is in some doubt; see the notes after the results.", "structure": {"cell": {"a": 5.926, "c": 11.768}, "sites": [["Bi", "2b", "1/3", "2/3", 0], ["Bi", "2b", "1/3", "2/3", 0.3594], ["Cr", "6c", 0.1656, 0.8344, 0.678], ["O", "2a", 0, 0, 0.0985], ["O", "2b", "1/3", "2/3", 0.7571], ["O", "6c", 0.1579, 0.8421, 0.2672], ["O", "6c", 0.4887, 0.5113, 0.5858]], "relaxed_in": "r²SCAN+U (U = 1 eV on Cr)", "starting_structure": "a calculated one from the Alexandria database"}, "values": {"formation_energy_with_its_atom_put_in_its_element_eV": 6.65, "the_same_with_no_atom_moved_eV": 9.46, "element_as": "Cr's fitted energy", "change_of_net_moment_muB": -6.0}, "ground_state": {"method": "r²SCAN+U", "program": "dft", "energy_above_hull_meV_per_atom": 91, "magnetic_order": "ferromagnetic", "kind_of_order_is_decided_in_this_method": false}, "notes_on_the_results": {"notes": ["Relaxing moves the nearest atoms: 6 O by 0.16 to 0.72 Å outwards. The distances that shorten by 0.4 Å or more, to under 3.6 Å, are 2 Bi–O from 3.10 to 2.68 Å, 2 Bi–O from 3.62 to 3.18 Å, 2 Bi–O from 4.04 to 3.20 Å and 2 O–O from 4.12 to 3.40 Å.", "A learned potential (PET-OMat) gave DFT its first guess, and found no other low minimum by pushing the atoms around this vacancy. From the undistorted crystal, DFT reached the same energy.", "The remaining notes are on the crystal's structure and ground state.", "The magnetic order is undecided, since the lowest states are too close to rank with confidence.", "The ground state's Fermi level lies about 0.3 eV below a gap of about 1.6 eV, with 2 holes between them for every 26 atoms.", "The crystal comes out as a metal with its U, which suits insulators: a U favours moments, and an order of charges or orbitals that would open a gap can be missed."]}, "run_times": {"this_property": ["The learned potential PET-OMat, relaxations of a supercell with a vacancy (77 atoms, 1 defect position): 1.8 min on 16 vCPUs (Intel Xeon).", "r²SCAN+U relaxation in a fixed cell, 3 runs (3×3×3 k-mesh, spin-polarised): from 6.3 min (77 atoms, 11 steps) to 12 min (78 atoms, 7 steps) on 16 vCPUs, summing to 27 min.", "r²SCAN+U single point, 3 runs (spin-polarised): from 47 s (26 atoms, 540 k-points) to 25 min (77 atoms, 180 k-points) on 16 vCPUs, summing to 28 min.", "r²SCAN+U single point (26 atoms, 81 k-points, spin-polarised): 1.7 min on 4 vCPUs (Intel Xeon).", "Together these used 15 vCPU-hours.", "Its runs, timed or not, include those on the perfect crystal, but not any shared ones behind its element's energy."]}}